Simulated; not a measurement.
{"formula": "Mg2Mn3O8", "space_group": "Pmn2_1", "property": "refractive index and optical absorption", "method": {"name": "r²SCAN+U by independent particles, moved to HSE06's gap, without excitons, local fields, phonons or spin–orbit coupling", "program": "dft", "known_error": "We have no test on magnets, and in our tests on 54 other crystals with direct gaps over 1.2 eV, it missed the refractive index measured below the gap by 3% on average."}, "notes": ["In a magnet one shift for all transitions is crude, and those within an ion's own shell, which colour many such crystals, are missing.", "The onsets share the error of HSE06's gap. In our tests on 44 magnetic insulators of 3d metals, HSE06 missed the measured gap, mostly an edge of absorption, by 0.7 eV on average, and was usually too wide.", "Coordinates of k are in the reciprocal axes of the conventional cell.", "The remaining notes are on the crystal's structure and ground state.", "In our tests on oxides, the gap in r²SCAN with a U missed measured ones by 0.5 eV on average, and was about as often too wide as too narrow.", "r²SCAN+U can choose the wrong magnetic order, or give one to a crystal that really has none."], "structure": {"cell": {"a": 5.762, "b": 4.894, "c": 9.37}, "sites": [["Mg", "2a", 0, 0.1759, 0], ["Mg", "2a", 0, 0.1825, 0.4038], ["Mn", "2a", 0, 0.8172, 0.681], ["Mn", "4b", 0.2403, 0.6748, 0.184], ["O", "2a", 0, 0.1504, 0.7893], ["O", "2a", 0, 0.4856, 0.5754], ["O", "2a", 0, 0.5499, 0.0713], ["O", "2a", 0, 0.8202, 0.2911], ["O", "4b", 0.2207, 0.0095, 0.5647], ["O", "4b", 0.2368, 0.6486, 0.7863]], "relaxed_in": "r²SCAN+U (U = 1.7 eV on Mn)", "starting_structure": "a calculated one from the Alexandria database"}, "values": {"refractive_index_at_long_wavelengths": 2.23, "electronic_permittivity": 4.99, "refractive_index_at_589_nm": 2.34, "refractive_index_at_589_nm_by_polarisation": {"along a": 2.41, "along b": 2.41, "along c": 2.18}, "birefringence_at_long_wavelengths": 0.207, "birefringence_at_589_nm": 0.236, "abbe_number": 16, "onset_of_direct_absorption_at_1_per_μm_eV": 3.6, "onset_above_band_gap_eV": 0.14, "onset_of_direct_absorption_at_10_per_μm_eV": 3.87, "direct_absorption_at_589_nm_per_μm": 0, "efficiency_of_an_ideal_solar_cell_0.5_μm_thick_by_direct_absorption_percent": 0.9}, "ground_state": {"method": "r²SCAN+U", "program": "dft", "energy_above_hull_meV_per_atom": 0, "magnetic_order": "ferromagnetic"}, "notes_on_the_results": {"notes": ["Every transition is moved up by 1.32 eV, which makes the least direct gap 3.54 eV, as in HSE06. The band gap in HSE06 is 3.46 eV, and without phonons nothing is absorbed between the two.", "The transition across r²SCAN+U's least direct gap, at a point near k = (0.42, 0.39, 0), is weak: its Kane energy 2|p|²/m is 0.01 eV, as a mean over polarisations (0.01 along a, 0.02 along b and 0.00 along c). The first transition at that point whose mean Kane energy is 1 eV or more lies 1.49 eV higher.", "The polarisations' onsets lie close together: their spread, from where one reaches 1 per μm to where all do, is 0.05 eV.", "Up to 11 eV, the mean ε₂, smoothed by 0.1 eV, has a peak of 8.6 at 5.7 eV."]}, "run_times": {"this_property": ["HSE06 single point with band energies (26 atoms, 32 k-points, bands at 6 k-points, spin-polarised): 89 s on 16 vCPUs (AMD EPYC).", "r²SCAN+U single point with independent-particle optics (26 atoms, 144 k-points, 72-point k-mesh for the optics, 216 bands, k·p interpolation between the k-points, spin-polarised): 77 s on 16 vCPUs (AMD EPYC).", "r²SCAN+U single point with independent-particle optics (26 atoms, 144 k-points, 1 k-point for the optics, 65 empty bands, spin-polarised): 73 s on 16 vCPUs (AMD EPYC).", "Together these used 64 vCPU-minutes."]}}